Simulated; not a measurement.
{"formula": "RbPbMn2I8", "space_group": "P-3", "property": "magnetic ordering temperature, exchange couplings and magnons", "method": {"name": "r²SCAN linear response, with a classical Monte Carlo", "program": "The DFT code and UppASD 6.0.2"}, "notes": ["The spins are turned slightly, with all the electrons free to relax, and the energy is mapped on E = −Σ J e·e over pairs of unit vectors, so a positive J favours parallel spins.", "The response leaves out the U with which the crystal was relaxed.", "The Curie–Weiss temperature is much rougher than an ordering temperature, and can have the wrong sign where couplings compete.", "A coupling's neighbours are the number of such pairs that an atom of its first site has, on average.", "The values leave out spin–orbit coupling.", "The remaining notes are on the crystal's structure and ground state.", "r²SCAN+U+rVV10 can choose the wrong magnetic order, or give one to a crystal that really has none."], "caution": "Some of these results are doubtful; see the notes after them.", "structure": {"cell": {"a": 7.427, "c": 10.471}, "sites": [["Rb", "1a", 0, 0, 0], ["Pb", "1b", 0, 0, 0.5], ["Mn", "2d", "1/3", "2/3", 0.2482], ["I", "2d", "1/3", "2/3", -0.0061], ["I", "6g", 0.0238, 0.3466, 0.6827]], "relaxed_in": "r²SCAN+U+rVV10 (U = 1.7 eV on Mn)", "starting_structure": "a calculated one from the Alexandria database"}, "values": {"curie_temperature_K": 155, "mean_field_temperature_K": 183, "curie_weiss_temperature_K": 183, "model_keeps_the_order": true, "magnon_bandwidth_meV": 29, "mean_spins_with_what_they_induce_μB": {"Mn": 4.5}, "chief_couplings": [{"pair": "Mn–Mn", "distance_Å": 6.74, "neighbours": 3, "J_meV": 6.35}, {"pair": "Mn–Mn", "distance_Å": 6.8, "neighbours": 3, "J_meV": 1.57}, {"pair": "Mn–Mn", "distance_Å": 7.43, "neighbours": 6, "J_meV": 1.49}, {"pair": "Mn–Mn", "distance_Å": 10.07, "neighbours": 3, "J_meV": 1.65}, {"pair": "Mn–Mn", "distance_Å": 12.51, "neighbours": 3, "J_meV": 0.69}, {"pair": "Mn–Mn", "distance_Å": 12.51, "neighbours": 3, "J_meV": 0.08}, {"pair": "Mn–Mn", "distance_Å": 12.84, "neighbours": 6, "J_meV": 0.66}, {"pair": "Mn–Mn", "distance_Å": 12.84, "neighbours": 6, "J_meV": 0.08}]}, "ground_state": {"method": "r²SCAN+U+rVV10", "program": "dft", "energy_above_hull_meV_per_atom": 106, "magnetic_order": "ferromagnetic"}, "notes_on_the_results": {"notes": ["An oxide or a halide without a gap is often a false metal, whose couplings can be far from the real crystal's.", "In this calculation it is a metal.", "All of one atom's couplings add up to: Mn +47.4 meV. The model fades them out between 12 and 24 Å, and each sum is of the faded ones, though the chief couplings are given whole.", "In the model this order is stable against every small turn, so no spiral, canting or other order lies lower.", "The magnons are from linear spin-wave theory without anisotropy, and the stiffness D of ħω = Dq² is 263 meV Å², the geometric mean of three principal values that run from 240 to 320. That is an exchange stiffness A of 1.9 pJ/m. But the long waves depend too much on distant couplings for that to be given as a value. The higher magnons would be broadened by the electrons' spin flips.", "The response is on a k-mesh of 192 points, with a smearing of 0.1 eV.", "A metal's distant couplings converge slowly. In our test on 142 metals of up to 16 atoms, by the force theorem, a k-mesh 1.5 times as fine, with the couplings faded out by 36 Å, changed the mean-field temperature by a median 1%. It changed those stiffnesses and magnon speeds that we would give as values by a median 3%, and one in ten by over 14%, and it reversed the order's stability against small turns in 9 of the metals.", "The remaining notes are on the crystal's structure and ground state.", "The crystal comes out as a metal with its U, which suits insulators: a U favours moments, and an order of charges or orbitals that would open a gap can be missed."]}, "run_times": {"this_property": ["r²SCAN single point (12 atoms, 36 k-points, spin-polarised, light settings): 17 s on 4 vCPUs (AMD EPYC).", "r²SCAN single point with exchange couplings (12 atoms, 192 k-points, spin-polarised): 6.4 min on 8 vCPUs (Intel Xeon).", "UppASD, classical Heisenberg Monte Carlo temperature scan with the model's ground state and spin waves (2 spins and 226 couplings per cell, supercells of some thousands of spins): 2.2 min on 2 vCPUs (AMD EPYC).", "Together these used 56 vCPU-minutes."]}}